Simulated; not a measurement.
{"formula": "NbNiB2", "space_group": "Pnma", "property": "surface energy and work function", "of": {"face": "(1 0 0)", "termination": "half a plane of Ni, with Nb at 0.79 Å beneath it as cut"}, "method": {"name": "r²SCAN on a slab", "program": "dft", "known_error": "In our r²SCAN tests, work functions were 0.2 eV too low on average and up to 0.7 (37 faces of 16 crystals), and five elements' mean surface energies within 21% of measurement; compounds' are untested."}, "notes": ["The slab has no spin, so any moment that Ni would take up at the face is left out.", "The surface stress is rough: in our test on one face of a metal, it went from 0.8 to 1.9 N/m with the mesh and the thickness.", "The cut leaves half of one plane on each side, and a face that ends in a whole plane can have very different values.", "The cut breaks 23.5 Nb–B (2.40 to 2.42 Å), 19.6 Nb–Ni (2.70 to 2.99 Å), 19.6 Ni–B (2.01 to 2.14 Å) and 7.8 Nb–Nb (3.10 Å) bonds per nm², for the two new faces together.", "The slab is bare and stoichiometric. A learned potential (PET-OMat) chose its cut and starting positions, from which r²SCAN relaxed it. A reconstruction may have been missed, and no other thickness was tried."], "structure": {"cell": {"a": 5.997, "b": 3.125, "c": 8.159}, "sites": [["Nb", "4c", 0.1321, 0.25, 0.1326], ["Ni", "4c", 0.4997, 0.25, 0.885], ["B", "4c", 0.1724, 0.25, 0.8314], ["B", "4c", 0.2391, 0.25, 0.4233]], "relaxed_in": "r²SCAN", "starting_structure": "a calculated one from the Materials Project", "slab": {"atoms": 64, "thickness_A": 12.0, "surface_cell": {"a": 3.13, "b": 16.32, "gamma": 90.0}}}, "values": {"surface_energy_J_per_m2": 3.15, "work_function_eV": 4.29, "tensile_surface_stress_averaged_over_directions_N_per_m": 2.8, "outer_atoms_move_out_from_slab_middle_A": {"Ni": -0.06}}, "ground_state": {"method": "r²SCAN", "program": "dft", "energy_above_hull_meV_per_atom": 0, "magnetic_order": "none"}, "notes_on_the_results": {"notes": ["Another cut of this face gives 3.16 J/m², as the mean of its two sides."]}, "run_times": {"this_property": ["The learned potential PET-OMat, first guess at the structure, which DFT may not use (16 atoms): 12 s on 4 vCPUs (AMD EPYC).", "The learned potential PET-OMat, screening and relaxations of candidate slabs, 4 runs (at most 112 atoms): from 39 s (1 face) to 2.2 min (13 faces) on 16 vCPUs, summing to 5.5 min.", "r²SCAN relaxation in a fixed cell, 4 runs (cell with vacuum): from 40 s (32 atoms, 84 k-points, 5 steps) to 67 s (64 atoms, 36 k-points, 7 steps) on 16 vCPUs (AMD EPYC), summing to 3.4 min.", "r²SCAN single point, 8 runs: from 16 s (16 atoms, 1,440 k-points) to 74 s (64 atoms, 72 k-points, cell with vacuum) on 16 vCPUs, summing to 5.8 min.", "Together these used 3.9 vCPU-hours.", "These runs were for 4 cuts of its faces together."]}}